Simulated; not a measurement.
{"formula": "TiMo4Al", "space_group": "C2/m", "property": "optical response and colour of a metal", "method": {"name": "r²SCAN", "program": "dft", "known_error": "In our tests on 21 metals, its reflectance near 633 nm missed the measured one by 4 percentage points in the median, but by 19 to 28 in copper, TiN and AuAl₂, and in an earlier test by 38 in VN."}, "notes": ["The spectrum is that of independent particles, without local fields or spin–orbit coupling. The free electrons' damping isn't calculated, but taken as 0.1 eV. The transitions between bands are smeared by 0.1 eV, and their lifetimes, which would smooth peaks and dips, are left out.", "A reflectance is a flat surface's at normal incidence, and the colour is that of its mirror reflection in daylight. They and ε are means over polarisations. The film is free-standing and has that mean ε, and the sunlight is AM1.5G. The sphere is far smaller than the wavelength, and a value for a range is a mean over photon energy.", "The lowest plasmon is taken as the first energy at which ε₁ rises through zero with an ε₂ under 2, or under 5 if that zero is sharp. The strongest peak of energy loss can lie far higher. Over 8 eV ε₁ often grazes zero, so the plasmon can be many eV wide, and another zero could have counted. Its energy hasn't been tested against measurement."], "structure": {"cell": {"a": 9.825, "b": 3.169, "c": 6.311, "beta": 107.79}, "sites": [["Ti", "2a", 0, 0, 0], ["Mo", "4i", 0.3185, 0, 0.6646], ["Mo", "4i", 0.3315, 0, 0.1647], ["Al", "2c", 0, 0, 0.5]], "relaxed_in": "r²SCAN", "starting_structure": "a calculated one from the Alexandria database"}, "values": {"unscreened_plasma_energy_of_free_electrons_eV": 4.3, "least_unscreened_plasma_energy_over_polarisations_eV": 3.41, "polarisation_of_plasmon_and_onset": "in the direction in which the crystal conducts best", "lowest_plasmon_eV": 22.43, "interband_onset_eV": null, "reflectance_percent": {"450 nm": 57, "550 nm": 56, "633 nm": 57, "650 nm": 57}, "permittivity_at_633_nm": {"ε1": 8.4, "ε2": 30}, "interband_ε2": {"0.5 eV": 74, "0.75 eV": 51, "1 eV": 38, "1.25 eV": 32, "1.5 eV": 31, "2 eV": 30, "3 eV": 25, "5 eV": 14}, "colour_CIELAB": {"L*": 80, "a*": 0, "b*": 0, "C*": 0}, "sunlight_absorbed_by_an_opaque_piece_percent": 40, "daylight_through_a_10_nm_film_percent": 15, "width_of_hyperbolic_range_eV": 0.0, "absorption_of_a_small_sphere_in_water_um2_per_um3": {"400 to 700 nm": 8.7, "700 to 1350 nm": 4.1}, "mean_interband_ε2_from_800_to_2500_nm": 42}, "ground_state": {"method": "r²SCAN", "program": "dft", "energy_above_hull_meV_per_atom": 89, "magnetic_order": "none"}, "notes_on_the_results": {"notes": ["The free electrons' plasma energy is 4.30 eV (4.9 along b, 4.4 at 17° from c and 3.4 at 35° from a). The plasmon is given for light polarised in the direction in which the crystal conducts best. That polarisation's ε₁ first rises through zero at 1.25 eV, but with an ε₂ of 32 that is too damped to count as a plasmon. The lowest zero that is sharp, or has little loss, is the plasmon at 22.43 eV.", "For light polarised in the direction in which the crystal conducts best, the ε₂ of the transitions between bands is already over 1 at 0.3 eV, the lowest energy that is looked at, so no onset is given. A clear window, in which it stays under 1 just above the plasmon, is looked for only where the plasmon lies under 5 eV.", "At 633 nm, depending on the polarisation, the reflectance runs from 53 to 59%, a contrast of 6 points.", "The absorption of a small sphere of it in water has no strong, clear peak between 0.5 and 5 eV, but rises to 34 μm² per μm³ by 5 eV. The sphere's plasmon needs ε₁ near −3.5 and a small ε₂.", "From 0.46 eV to 1.24 eV, ε₁ is negative for one polarisation and positive for another, and that is the widest of several such stretches. But to count as hyperbolic it has to be larger in size than ε₂ in both, and no such range is 0.05 eV wide. Within that stretch it comes nearest at 1.06 eV, where ε is −7.1 + 38i along b and 7.0 + 39i at 31° from c."]}, "run_times": {"this_property": ["r²SCAN single point with independent-particle optics (6 atoms, 768 k-points, 384-point k-mesh for the optics, 91 bands, k·p interpolation between the k-points): 95 s on 4 vCPUs (AMD EPYC)."]}}